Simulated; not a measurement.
{"formula": "TcP3", "space_group": "Pnma", "property": "electronic permittivity and Born charges", "method": {"name": "HSE06 perturbation theory, with the ions held, on the structure from r²SCAN", "program": "dft", "known_error": "In our tests of HSE06 on 19 crystals without moments, the electronic permittivity was typically 2% from the measured one, and at worst 35% too low."}, "notes": ["The structure's stability wasn't tested in HSE06."], "caution": "Some of these results are doubtful; see the notes after them.", "values": {"electronic_permittivity": null, "refractive_index": null, "principal_refractive_indices": null, "birefringence": null, "reflectance_below_the_gap": null, "electronic_polarisability_Å3_per_formula_unit": null, "electronic_permittivity_tensor": null, "born_charges_e": null}, "structure": {"cell": {"a": 15.386, "b": 3.118, "c": 5.14}, "sites": [["Tc", "4c", 0.1504, 0.25, 0.1501], ["P", "4c", 0.0127, 0.25, 0.3531], ["P", "4c", 0.2934, 0.25, 0.9788], ["P", "4c", 0.3817, 0.25, 0.322]], "relaxed_in": "r²SCAN", "starting_structure": "a calculated one from the Materials Project"}, "ground_state": {"method": "r²SCAN", "program": "dft", "energy_above_hull_meV_per_atom": 0, "magnetic_order": "none"}, "notes_on_the_results": {"notes": ["The numbers that follow are only as calculated, and are too unsure to count as results. The response to a field didn't converge with the k-points of our usual mesh, and no finer one was run.", "Electronic permittivity ε∞, with the ions held: 15.32 along a, 15.10 along b and 15.00 along c, with a mean of 15.14. Well below the gap and above the vibrations, the mean gives a refractive index of 3.891, and the birefringence is 0.040.", "Born charges in e, as means over directions: Tc −6.86 (principal values −8.12, −6.94 and −5.51), P1 +1.18 (principal values +0.75, +0.84 and +1.94), P2 +3.12 (principal values +2.10, +3.43 and +3.84), P3 +2.56 (principal values +1.41, +2.81 and +3.45).", "Where the gap without exact exchange is narrow or closed, as it is here, HSE06's electronic permittivity can be far off.", "The remaining notes are on the crystal's structure and ground state.", "Learned potentials relaxed some other structures of this formula and put them higher, and DFT didn't calculate them, so one may still be lower.", "At its size, the gap in r²SCAN is typically 20 to 40% too narrow, by our tests, and can be under half the real one."]}, "run_times": {"this_property": ["HSE06 single point (16 atoms, 30 k-points): 19 s on 16 vCPUs (AMD EPYC).", "HSE06 DFPT permittivity and Born charges with their ground state (16 atoms, 30 k-points): 16 min on 16 vCPUs (AMD EPYC).", "Together these used 4.3 vCPU-hours."]}}